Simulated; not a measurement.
{"formula": "Ag2WO4", "space_group": "Pnnm", "property": "point defect", "of": {"defect": "O vacancy", "site": ["O", "8h", 0.1857, 0.4228, 0.2637]}, "method": {"name": "DD-RSH-CAM supercell at one k-point, with the atoms held where r²SCAN left them after a search in PBEsol, and corrected for its size", "program": "VASP 6.6.1, with our DFT code for the band gap and the permittivities, and pydefect 0.10.1 for the correction", "known_error": "Seven anion vacancies' levels were 0.2 eV from measured ones on average."}, "notes": ["Only the nearest neighbours are listed, so longer bonds may be left out.", "The remaining notes are on the crystal's structure and ground state.", "r²SCAN puts Cu's and Ag's filled d levels too high, so such a compound's gap is typically 0.8 to 1.5 eV too narrow, and can close."], "caution": "Some of these results are doubtful; see the notes after them.", "structure": {"cell": {"a": 6.169, "b": 10.136, "c": 12.125}, "sites": [["Ag", "2a", 0, 0, 0], ["Ag", "2c", 0, 0.5, 0], ["Ag", "4e", 0, 0, 0.2818], ["Ag", "8h", 0.0117, 0.2456, 0.1491], ["W", "4f", 0, 0.5, 0.3558], ["W", "4g", 0.4858, 0.7262, 0], ["O", "4g", 0.2961, 0.3896, 0], ["O", "4g", 0.3391, 0.916, 0], ["O", "8h", 0.1655, 0.6535, 0.3896], ["O", "8h", 0.1823, 0.1748, 0.3867], ["O", "8h", 0.1857, 0.4228, 0.2637]], "relaxed_in": "r²SCAN", "starting_structure": "a calculated one from the Materials Project"}, "values": {"host_band_gap_eV": 3.82, "stable_charges": [2, 0, -1, -2], "transition_levels": [{"charges": "+2/0", "above_valence_band_eV": 2.69, "below_conduction_band_eV": 1.13}, {"charges": "0/-1", "above_valence_band_eV": 3.02, "below_conduction_band_eV": 0.8}, {"charges": "-1/-2", "above_valence_band_eV": 3.7, "below_conduction_band_eV": 0.13}]}, "ground_state": {"method": "r²SCAN", "program": "our DFT code", "energy_above_hull_meV_per_atom": 0, "magnetic_order": "none"}, "notes_on_the_results": {"notes": ["Charges from +2 to −2 were calculated, in a supercell of 112 atoms whose images lie 11.9 Å apart. There, at one mean-value k-point, away from Γ, VASP relaxed 14 defect structures with PBEsol, and then, with r²SCAN, the best at each charge that the defect held. A relaxation stops, often at its first step in the second functional, once it is predicted to gain under 4 meV more in the first or 8 meV in the second, and that gain is counted. One that runs out of steps may have up to 50 meV left. The size correction (after Kumagai and Oba) uses a static permittivity taken as 13 to 24 by axis. In our DFT code's perturbation theory with r²SCAN a polar vibration is too near zero in frequency to fix the permittivity, and that vibration is taken as real and very soft. Of three sites it is on the one that is lowest at a charge of +2, by 0.15 and 0.41 eV in PBEsol. Its other charges were started only there, and on another site its levels may differ. Of the five sites that O has, only three were calculated.", "VASP then ran DD-RSH-CAM on five of the defect's structures and on the perfect cell, with the atoms held. Those are the states that were stable in r²SCAN or might become so, and the hybrid hasn't tested any other charge. The valence-band top is the perfect cell's highest level, moved by r²SCAN's step from its k-point to the true top, and the gap of 3.8 eV is DD-RSH-CAM's by our DFT code. These values leave out spin–orbit coupling, which narrows the ground state's gap by 0.06 eV. DD-RSH-CAM's share of exact exchange falls from 100% at short range to 19% at long range, which is the inverse of the crystal's electronic permittivity, and is half way between at 0.3 Å. Where a band edge is made of d levels whose shell isn't full, DD-RSH-CAM's gap can be far too wide: by 1 to 3 eV in the monoxides from MnO to NiO (Liu et al., 2020, J. Phys.: Condens. Matter 32, 015502). In our tests it is 0.7 eV too wide in TiO₂, whose shell is empty, and in LiCoO₂, whose cobalt has no moment, it is 6.5 eV where HSE06 gives 4.2.", "As the Fermi level rises through the gap, the defect's charge goes from +2 to 0, then −1, then −2. (+2/0) lies 2.69 eV above the valence-band top and 1.13 eV below the conduction-band bottom. It takes more than one electron at once (negative U), and there the charge +1 lies 0.39 eV higher. (0/−1) lies 3.02 eV above the valence-band top and 0.80 eV below the conduction-band bottom. (−1/−2) lies 3.70 eV above the valence-band top and 0.13 eV below the conduction-band bottom.", "Counting from the valence-band top, the study from r²SCAN's energies, in HSE06's gap of 2.9 eV, has (+2/0) at 1.76 eV; (0/−1) at 2.49 eV; (−1/−2) at 2.88 eV. That puts (+2/0) 1.14 eV, (0/−1) 0.41 eV and (−1/−2) 0.02 eV below HSE06's conduction-band bottom. Not all of that study's levels are settled.", "At a charge of +2, one O atom nearby moves 1.2 Å, to lie between two empty sites, and then has 1 W at 1.79 Å. At a charge of 0, one Ag atom nearby moves 1.0 Å towards the site, and then has 5 O at 2.41 to 2.94 Å, 2 Ag at 2.72 to 2.93 Å and 1 W at 2.89 Å, while one other Ag atom moves 0.8 Å towards the site. At a charge of −1, with one unpaired electron and 76% of the atoms' spin on one W, one Ag atom nearby moves 1.0 Å towards the site, and then has 4 O at 2.46 to 2.93 Å, 2 Ag at 2.73 to 2.86 Å and 1 W at 2.89 Å, while one other Ag atom moves 0.8 Å towards the site. At a charge of −2, its nearest W (at first 1.78 Å away) moves about 0.05 Å outwards, and its nearest Ag (at first 2.16 Å away) moves about 0.75 Å inwards.", "At a charge of −1, DD-RSH-CAM leaves a force of 1.6 eV/Å, net of any in the perfect cell, on an atom, so that state might gain up to some tenths of an eV by relaxing.", "That near the conduction-band bottom, and at so high a charge, (−1/−2) may not lie in the gap at all, given the error of the correction for the cell's size.", "The remaining notes are on the crystal's structure and ground state.", "The crystal's relaxation began in space group Pnn2 with 56 atoms in the primitive cell, and ended within 0.03 Å of the higher symmetry of space group Pnnm."]}, "run_times": {"this_property": ["Our DFT code, r²SCAN DFPT permittivity and Born charges with their ground state (56 atoms, 24 k-points, further k-points of its own for the field's response): 3.1 min on 16 vCPUs (AMD EPYC).", "Our DFT code, RPA@r²SCAN dielectric matrix at one q-point with its ground state (56 atoms, 2 k-points, 3,163 empty bands, 100 eV screening cutoff): 11 min on 16 vCPUs (AMD EPYC).", "Our DFT code, DD-RSH-CAM single point (56 atoms, 8 k-points): 6.2 min on 32 vCPUs (AMD EPYC).", "Our DFT code, DD-RSH-CAM's screened stand-in single point with band energies (56 atoms, 8 k-points, bands at 3 k-points): 6.5 min on 32 vCPUs (AMD EPYC).", "Our DFT code, r²SCAN single point (56 atoms, 12 k-points): 41 s on 4 vCPUs (AMD EPYC).", "Our DFT code, r²SCAN single point (56 atoms, 48 k-points): 33 s on 16 vCPUs (AMD EPYC).", "Our DFT code, HSE06 single point with band energies (56 atoms, 8 k-points, bands at 3 k-points): 6.5 min on 32 vCPUs (AMD EPYC).", "Our DFT code, r²SCAN single point with band energies (56 atoms, 45 k-points, bands at 4 k-points): 31 s on 16 vCPUs (AMD EPYC).", "Our DFT code, r²SCAN DFPT Γ-point phonons, permittivity and Born charges with their ground state (56 atoms, 24 k-points, further k-points of its own for the field's response): 10 min on 16 vCPUs (AMD EPYC).", "Our DFT code, r²SCAN DFPT Γ-point phonons with their ground state (56 atoms, 90 k-points): 50 min on 16 vCPUs (Intel Xeon).", "pydefect, finite-size charge corrections, 20 runs: 2 to 3 s each on 4 vCPUs, summing to 46 s.", "Its runs, timed or not, include those on the perfect crystal, and the semilocal search for the defect's structures."]}}